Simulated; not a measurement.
{"formula": "Ca2CrNbO6", "space_group": "P2_1/c", "property": "surface energy and band edges", "of": {"face": "(0 1 0)", "termination": "2 O, with Ca at 0.89 Å beneath it as cut"}, "method": {"name": "r²SCAN+U (U = 1 eV on Cr) on a slab, with HSE06 for the band edges that are marked so", "program": "dft", "known_error": "Magnets with a gap are untested, and on ten faces of other crystals ionisation energies were on average 0.8 eV too low in r²SCAN and 0.4 eV off in HSE06, and up to 1.7 and 1.1 too low. No slab in those tests had a U."}, "notes": ["The slab was started in the crystal's magnetic order, and no other was tried at the face.", "The band edges are the crystal's own, and leave out the face's states in the gap.", "The moments are sizes, for each element's outermost atoms, however deep those lie. Each is within a sphere whose radius is about 0.4 of its atom's shortest bond, so a change in that bond at the face changes the value by that alone.", "The cut breaks 14.4 Ca–O (2.43 to 2.60 Å), 4.8 Cr–O (1.99 Å) and 4.8 Nb–O (1.99 Å) bonds per nm², for the two new faces together.", "With a U, the d or f electrons at a face may have several states, and no other was sought.", "The slab is bare and stoichiometric. A learned potential (PET-OMat) chose its cut and starting positions, from which r²SCAN+U relaxed it, with its middle held. A reconstruction may have been missed.", "The remaining notes are on the crystal's structure and ground state.", "In our tests on oxides, the gap in r²SCAN with a U missed measured ones by 0.5 eV on average, and was about as often too wide as too narrow.", "r²SCAN+U can choose the wrong magnetic order, or give one to a crystal that really has none."], "values": {"surface_energy_J_per_m2": 1.54, "ionisation_energy_eV": 5.82, "electron_affinity_eV": 3.36, "ionisation_energy_hse06_eV": 6.73, "electron_affinity_hse06_eV": 3.05, "gap_at_face_eV": 1.74, "filled_surface_states_above_valence_top_eV": 0.72, "tensile_surface_stress_averaged_over_directions_N_per_m": 0.5, "outer_atoms_move_out_from_slab_middle_A": {"O": -0.21}, "moment_within_spheres_of_topmost_atoms_μB": {"Cr": 2.21}, "their_moment_within_spheres_in_the_crystal_μB": {"Cr": 2.39}}, "structure": {"cell": {"a": 5.403, "b": 5.518, "c": 9.39, "beta": 124.93}, "sites": [["Ca", "4e", 0.2382, 0.0462, 0.7486], ["Cr", "2a", 0, 0, 0], ["Nb", "2d", 0.5, 0, 0.5], ["O", "4e", 0.1634, 0.2069, 0.4573], ["O", "4e", 0.2494, 0.7084, 0.4551], ["O", "4e", 0.3339, 0.0234, 0.25]], "relaxed_in": "r²SCAN+U (U = 1 eV on Cr)", "starting_structure": "a calculated one from the Open Quantum Materials Database", "slab": {"atoms": 60, "thickness_A": 16.6, "surface_cell": {"a": 5.4, "b": 7.7, "gamma": 90.2}}}, "ground_state": {"method": "r²SCAN+U", "program": "dft", "energy_above_hull_meV_per_atom": 0, "magnetic_order": "antiferromagnetic"}, "run_times": {"this_property": ["The learned potential PET-OMat, first guess at the structure, which DFT may not use (20 atoms): 12 s on 4 vCPUs (AMD EPYC).", "The learned potential PET-OMat, screening and relaxations of candidate slabs, 3 runs (at most 96 atoms): from 1.8 min (1 face) to 4.7 min (14 faces) on 16 vCPUs (AMD EPYC), summing to 8.3 min.", "r²SCAN+U single point, 13 runs (spin-polarised): from 9 s (20 atoms, 60 k-points) to 82 s (60 atoms, 16 k-points, cell with vacuum) on 16 vCPUs (AMD EPYC), summing to 8.5 min.", "r²SCAN+U relaxation in a fixed cell, 6 runs (9 k-points, spin-polarised, cell with vacuum): from 38 s (40 atoms, 5 steps) to 87 s (60 atoms, 6 steps) on 16 vCPUs (AMD EPYC), summing to 6.5 min.", "r²SCAN+U single point with band energies, 4 runs (spin-polarised): from 11 s (20 atoms, 36 k-points, bands at 1 k-point) to 3.0 min (60 atoms, 12 k-points, bands at 29 k-points, cell with vacuum) on 16 vCPUs (AMD EPYC), summing to 8.9 min.", "HSE06 single point with band energies (20 atoms, 36 k-points, bands at 6 k-points, spin-polarised): 53 s on 16 vCPUs (AMD EPYC).", "HSE06 single point, 3 runs (40 atoms, spin-polarised, cell with vacuum): from 2.1 min (9 k-points) to 2.5 min (6 k-points) on 16 vCPUs (AMD EPYC), summing to 7.0 min.", "Together these used 11 vCPU-hours.", "These runs were for 3 cuts of its faces together."]}}